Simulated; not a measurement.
{"title": "The resistivity that Ni2Al3's own point defects add", "method": "Plane-wave PAW DFT, at 570 eV with a Fermi–Dirac smearing of 0.1 eV. In a small cell of 90 sites, r²SCAN relaxed each defect from one or more shaken starts with no symmetry, and the lowest end was searched for lower electronic and magnetic states in each functional but LAK, which is run without spin, and only where r²SCAN finds no moment. A moment that gains under 0.01 eV is dropped. That form, and up to two within 0.2 eV of it, were then relaxed with their symmetry held in a large cell of 180 sites at the crystal's own lattice, which chose between them. The resistivity is that of a lone defect in the infinite metal, to all orders in the large cell's self-consistent potential (on 3×3×3 k-points), and is averaged over its equivalent sites and orientations. One at.% is one defect for each 100 of the crystal's atoms. PBEsol, RPBE and LAK take the same structure, scaled to their own volume of the crystal. It's the cold, dilute limit, with no phonons, clusters or Kondo effect, and with no spin–orbit coupling unless that is named.", "our tests": "In our r²SCAN tests on about ten symmetric defects in six good metals, a denser mesh or a smearing of 0.04 eV changed the resistivity by at most 2%, and a cell of half the size by at most 4% (or 5% for one very weak scatterer). On 28 impurities' places, about twice as many fresh starts of the same kinds found nothing lower by more than about 0.01 eV, but other kinds of start often did. The functionals' spread is no bound on the error.", "lab check": "This method passed its lab check on elemental metals. The main method differed from the measured residual resistivities of 67 solutes and vacancies, in 12 elemental metals, by 30% on average, where our limit for passing is 35%. The 6 vacancies were off by a factor of 1.6 on average (5 too high), and the 12 solutes in cobalt by a factor of 1.6 on average (11 too low). The worst was a magnetic solute, too low by a factor of 4.9 in r²SCAN, but within a quarter in three other functionals. The main method differed from 6 less certain values, among them Ru's only two, by a factor of 2.3 on average. We found no measurement for Rh, Ir or a compound.", "host": {"formula": "Ni2Al3", "structure": "D513", "space group": "P-3m1 (164)", "a, b and c in r²SCAN, Å": [4.006, 4.006, 4.866]}, "defects": [{"defect": "Al between the sites", "the added resistivity in the dilute limit, in µΩ·cm per at.%, as a mean over directions": {"r²SCAN": 4.68, "PBEsol": 4.23, "RPBE": 4.45, "LAK": 4.15}, "the methods' range, as % of their mean": 12, "that resistivity along each axis, in r²SCAN": {"a": 3.71, "c": 6.61}, "that resistivity from the small cell, in r²SCAN": {"relaxed": 4.73}, "the relaxed defect, in r²SCAN": {"nearest atoms' distances from it, Å (and those of their sites in the perfect crystal)": ["6 Al at 2.58 (2.42)", "2 Al at 2.70 (2.43)", "6 Ni at 2.79 (2.88)"], "largest move of a host atom, Å": 0.27, "swelling of the crystal at a fixed number of sites, Å³, from the stress": 7.2, "Bader charge, e": 0.85, "host atoms' median Bader charges, e": {"Ni": -2.76}}, "search": {"starts": 1}}, {"defect": "Ni between the sites", "the added resistivity in the dilute limit, in µΩ·cm per at.%, as a mean over directions": {"r²SCAN": 9.27, "PBEsol": 8.08, "RPBE": 8.07, "LAK": 9.98}, "the methods' range, as % of their mean": 22, "that resistivity along each axis, in r²SCAN": {"a": 8.57, "c": 10.7}, "that resistivity from the small cell, in r²SCAN": {"relaxed": 9.25}, "the relaxed defect, in r²SCAN": {"nearest atoms' distances from it, Å (and those of their sites in the perfect crystal)": ["6 Al at 2.49 (2.42)", "2 Al at 2.53 (2.43)", "6 Ni at 2.84 (2.88)"], "largest move of a host atom, Å": 0.1, "swelling of the crystal at a fixed number of sites, Å³, from the stress": 2.1, "Bader charge, e": -1.51, "host atoms' median Bader charges, e": {"Ni": -2.75}}, "search": {"starts": 1}}, {"defect": "a vacancy on the Al site 1a", "the added resistivity in the dilute limit, in µΩ·cm per at.%, as a mean over directions": {"r²SCAN": 16.3, "PBEsol": 14.6, "RPBE": 15.1, "LAK": 17.2}, "the methods' range, as % of their mean": 16, "that resistivity along each axis, in r²SCAN": {"a": 15.0, "c": 19.1}, "that resistivity from the small cell, in r²SCAN": {"relaxed": 16.4, "with the host's atoms left on their sites": 18.1}, "the relaxed defect, in r²SCAN": {"nearest atoms' distances from the empty site, Å (and those of their sites in the perfect crystal)": ["6 Ni at 2.38 (2.42)", "6 Al at 2.84 (2.88)"], "largest move of a host atom, Å": 0.04, "swelling of the crystal at a fixed number of sites, Å³, from the stress": -5.1}, "search": {"starts": 1}}, {"defect": "a vacancy on the Al site 2d", "the added resistivity in the dilute limit, in µΩ·cm per at.%, as a mean over directions": {"r²SCAN": 16.3, "PBEsol": 14.5, "RPBE": 14.8, "LAK": 17.3}, "the methods' range, as % of their mean": 18, "that resistivity along each axis, in r²SCAN": {"a": 10.7, "c": 27.4}, "that resistivity from the small cell, in r²SCAN": {"relaxed": 16.8, "with the host's atoms left on their sites": 27.4}, "the relaxed defect, in r²SCAN": {"nearest atoms' distances from the empty site, Å (and those of their sites in the perfect crystal)": ["1 Ni at 2.40 (2.42)", "3 Al at 2.55 (2.73)", "1 Ni at 2.57 (2.44)", "3 Ni at 2.59 (2.52)", "3 Al at 2.78 (2.88)"], "largest move of a host atom, Å": 0.18, "swelling of the crystal at a fixed number of sites, Å³, from the stress": -3.4}, "search": {"starts": 1}}, {"defect": "a vacancy on the Ni site", "the added resistivity in the dilute limit, in µΩ·cm per at.%, as a mean over directions": {"r²SCAN": 11.3, "PBEsol": 10.3, "RPBE": 10.4, "LAK": 11.3}, "the methods' range, as % of their mean": 9, "that resistivity along each axis, in r²SCAN": {"a": 9.05, "c": 15.8}, "that resistivity from the small cell, in r²SCAN": {"relaxed": 11.0, "with the host's atoms left on their sites": 9.69}, "the relaxed defect, in r²SCAN": {"nearest atoms' distances from the empty site, Å (and those of their sites in the perfect crystal)": ["1 Al at 2.34 (2.42)", "3 Al at 2.38 (2.42)", "1 Al at 2.46 (2.44)", "3 Al at 2.57 (2.52)", "3 Ni at 2.73 (2.72)"], "largest move of a host atom, Å": 0.08, "swelling of the crystal at a fixed number of sites, Å³, from the stress": -1.9}, "search": {"starts": 1}}, {"defect": "Al on the Ni site", "the added resistivity in the dilute limit, in µΩ·cm per at.%, as a mean over directions": {"r²SCAN": 7.17, "PBEsol": 6.49, "RPBE": 6.55, "LAK": 6.54}, "the methods' range, as % of their mean": 10, "that resistivity along each axis, in r²SCAN": {"a": 5.38, "c": 10.7}, "that resistivity from the small cell, in r²SCAN": {"relaxed": 7.38, "with the host's atoms left on their sites": 12.9}, "the relaxed defect, in r²SCAN": {"nearest atoms' distances from it, Å (and those of their sites in the perfect crystal)": ["1 Al at 2.51 (2.37)", "3 Al at 2.57 (2.40)", "1 Al at 2.58 (2.50)", "3 Ni at 2.60 (2.69)", "3 Al at 2.70 (2.54)"], "largest move of a host atom, Å": 0.19, "swelling of the crystal at a fixed number of sites, Å³, from the stress": 9.0}, "search": {"starts": 1}}, {"defect": "Ni on the Al site 1a", "the added resistivity in the dilute limit, in µΩ·cm per at.%, as a mean over directions": {"r²SCAN": 20.3, "PBEsol": 17.3, "RPBE": 17.5, "LAK": 22.2}, "the methods' range, as % of their mean": 25, "that resistivity along each axis, in r²SCAN": {"a": 17.0, "c": 26.9}, "that resistivity from the small cell, in r²SCAN": {"relaxed": 20.1, "with the host's atoms left on their sites": 24.4}, "the relaxed defect, in r²SCAN": {"nearest atoms' distances from it, Å (and those of their sites in the perfect crystal)": ["6 Ni at 2.43 (2.42)", "6 Al at 2.79 (2.88)"], "largest move of a host atom, Å": 0.09, "swelling of the crystal at a fixed number of sites, Å³, from the stress": -2.9, "Bader charge, e": -0.23, "host atoms' median Bader charges, e": {"Ni": -2.74}}, "search": {"starts": 1}}, {"defect": "Ni on the Al site 2d", "the added resistivity in the dilute limit, in µΩ·cm per at.%, as a mean over directions": {"r²SCAN": 22.5, "PBEsol": 19.0, "RPBE": 19.2, "LAK": 25.3}, "the methods' range, as % of their mean": 29, "that resistivity along each axis, in r²SCAN": {"a": 15.9, "c": 35.8}, "that resistivity from the small cell, in r²SCAN": {"relaxed": 22.2, "with the host's atoms left on their sites": 32.0}, "the relaxed defect, in r²SCAN": {"nearest atoms' distances from it, Å (and those of their sites in the perfect crystal)": ["1 Ni at 2.44 (2.43)", "1 Ni at 2.50 (2.43)", "3 Ni at 2.55 (2.52)", "3 Al at 2.57 (2.72)", "3 Al at 2.78 (2.88)"], "largest move of a host atom, Å": 0.16, "swelling of the crystal at a fixed number of sites, Å³, from the stress": -3.7, "Bader charge, e": -0.55, "host atoms' median Bader charges, e": {"Ni": -2.74}}, "search": {"starts": 1}}], "off its composition": {"about": "The host's chemical potentials are those of dilute vacancies and antisites (and of any self-interstitials that were calculated) at a low temperature. An excess is held by the commonest of them, as long as that has under 2% of its sites at 400 °C. Near that limit, or near a switch, several defects share it. In our tests the given value was then up to 45% off at that limit, and up to severalfold or more at a switch. No second phase is allowed for, so a real compound may not get that far off its composition.", "energies of formation at the exact composition, eV": {"Al between the sites": {"r²SCAN": 0.68, "PBEsol": 0.62, "RPBE": 0.67}, "Ni between the sites": {"r²SCAN": 0.61, "PBEsol": 0.57, "RPBE": 0.56}, "a vacancy on the Al site 1a": {"r²SCAN": 2.95, "PBEsol": 2.93, "RPBE": 2.54}, "a vacancy on the Al site 2d": {"r²SCAN": 3.0, "PBEsol": 2.91, "RPBE": 2.61}, "a vacancy on the Ni site": {"r²SCAN": 0.79, "PBEsol": 0.68, "RPBE": 0.67}, "Al on the Ni site": {"r²SCAN": 0.61, "PBEsol": 0.57, "RPBE": 0.56}, "Ni on the Al site 1a": {"r²SCAN": 2.82, "PBEsol": 2.76, "RPBE": 2.52}, "Ni on the Al site 2d": {"r²SCAN": 2.57, "PBEsol": 2.46, "RPBE": 2.23}}, "an excess of Ni": {"is held by": {"r²SCAN": "Ni between the sites", "PBEsol": "Ni between the sites", "RPBE": "Ni between the sites"}, "added resistivity in the dilute limit, µΩ·cm for each at.% more Ni": {"r²SCAN": 15.4, "PBEsol": 13.5, "RPBE": 13.5}}, "an excess of Al": {"is held by": {"r²SCAN": "Al on the Ni site", "PBEsol": "Al on the Ni site", "RPBE": "Al on the Ni site"}, "added resistivity in the dilute limit, µΩ·cm for each at.% more Al": {"r²SCAN": 7.17, "PBEsol": 6.49, "RPBE": 6.55}}}, "series": ["The resistivity of compounds for wiring that are off their composition", "The resistivity of self-interstitials in conductors for wiring", "The resistivity of vacancies in conductors for wiring", "The resistivity of antisites in conductors for wiring"], "structures, in r²SCAN": {"crystal": {"primitive vectors, Å": [[4.0062, 0.0, 0.0], [-2.0031, 3.4695, 0.0], [0.0, 0.0, 4.866]], "atoms, Å": ["Al 0 0 0", "Al 0 2.313 3.1547", "Al 2.0031 1.1565 1.7113", "Ni 0 2.313 0.7111", "Ni 2.0031 1.1565 4.1549"], "supercell, in primitive vectors": [[0, 0, 3], [2, 4, 1], [-2, 2, -1]]}, "Al between the sites": {"place in the crystal, Å": [0.0, 0.0, 2.433], "nearest atoms, from there": ["Al 0 0 0", "Al 0 2.469 0.75", "Al 2.138 1.234 -0.75", "Al 2.138 -1.234 0.75", "Al -2.138 -1.234 0.75", "Al 0 -2.469 -0.75", "Al -2.138 1.234 -0.75", "Al 0 0 -2.7", "Al 0 0 2.7", "Ni 0 2.228 -1.677", "Ni 1.929 1.114 1.677", "Ni 1.929 -1.114 -1.677", "Ni -1.929 -1.114 -1.677", "Ni 0 -2.228 1.677", "Ni -1.929 1.114 1.677", "Ni 0 2.329 3.162", "Ni 2.017 1.164 -3.162", "Ni 2.017 -1.164 3.162", "Ni -2.017 -1.164 3.162", "Ni 0 -2.329 -3.162", "Ni -2.017 1.164 -3.162"]}, "Ni between the sites": {"place in the crystal, Å": [0.0, 0.0, 2.433], "nearest atoms, from there": ["Ni 0 0 0", "Al 0 2.373 0.741", "Al 2.055 1.187 -0.741", "Al 2.055 -1.187 0.741", "Al -2.055 -1.187 0.741", "Al 0 -2.373 -0.741", "Al -2.055 1.187 -0.741", "Al 0 0 -2.535", "Al 0 0 2.535", "Ni 0 2.274 -1.706", "Ni 1.969 1.137 1.706", "Ni 1.969 -1.137 -1.706", "Ni -1.969 -1.137 -1.706", "Ni 0 -2.274 1.706", "Ni -1.969 1.137 1.706", "Ni 0 2.324 3.161", "Ni 2.013 1.162 -3.161", "Ni 2.013 -1.162 3.161", "Ni -2.013 -1.162 3.161", "Ni 0 -2.324 -3.161", "Ni -2.013 1.162 -3.161"]}, "a vacancy on the Al site 1a": {"place in the crystal, Å": [0.0, 0.0, 0.0], "nearest atoms, from there": ["Ni 0 2.274 0.713", "Ni 1.97 1.137 -0.713", "Ni 1.97 -1.137 0.713", "Ni -1.97 -1.137 0.713", "Ni 0 -2.274 -0.713", "Ni -1.97 1.137 -0.713", "Al 1.969 1.137 1.701", "Al 0 2.274 -1.701", "Al 1.969 -1.137 -1.701", "Al 0 -2.274 1.701", "Al -1.969 -1.137 -1.701", "Al -1.969 1.137 1.701", "Al 0 2.308 3.156", "Al 1.999 1.154 -3.156", "Al 1.999 -1.154 3.156", "Al -1.999 -1.154 3.156", "Al 0 -2.308 -3.156", "Al -1.999 1.154 -3.156", "Al 3.983 0 0", "Al 1.992 3.45 0", "Al -1.992 3.45 0", "Al 1.992 -3.45 0", "Al -1.992 -3.45 0", "Al -3.983 0 0"]}, "a vacancy on the Al site 2d": {"place in the crystal, Å": [0.0, 2.313, 3.155], "nearest atoms, from there": ["Ni 0 0 2.404", "Al 1.857 -1.072 -1.382", "Al 0 2.145 -1.382", "Al -1.857 -1.072 -1.382", "Ni 0 0 -2.575", "Ni 2.057 -1.188 1.03", "Ni 0 2.375 1.03", "Ni -2.057 -1.188 1.03", "Al 1.963 1.133 1.605", "Al 0 -2.267 1.605", "Al -1.963 1.133 1.605", "Al 2.003 1.157 -3.16", "Al 0 -2.313 -3.16", "Al -2.003 1.157 -3.16", "Al 3.989 -0.022 -0.008", "Al 1.975 3.466 -0.008", "Al -1.975 3.466 -0.008", "Al 2.014 -3.444 -0.008", "Al -2.014 -3.444 -0.008", "Al -3.989 -0.022 -0.008", "Al 1.989 -1.148 3.418", "Al 0 2.297 3.418", "Al -1.989 -1.148 3.418", "Ni 2.006 -1.158 -3.86", "Ni 0 2.316 -3.86", "Ni -2.006 -1.158 -3.86"]}, "a vacancy on the Ni site": {"place in the crystal, Å": [0.0, 2.313, 0.711], "nearest atoms, from there": ["Al 0 0 -2.342", "Al 1.959 1.131 -0.754", "Al 0 -2.262 -0.754", "Al -1.959 1.131 -0.754", "Al 0 0 2.461", "Al 2.05 -1.184 1.001", "Al 0 2.367 1.001", "Al -2.05 -1.184 1.001", "Ni 2.023 -1.168 -1.422", "Ni 0 2.336 -1.422", "Ni -2.023 -1.168 -1.422", "Ni 3.978 0.002 -0.001", "Ni 1.991 3.444 -0.001", "Ni -1.991 3.444 -0.001", "Ni 1.987 -3.446 -0.001", "Ni -1.987 -3.446 -0.001", "Ni -3.978 0.002 -0.001", "Ni 1.994 -1.151 3.429", "Ni 0 2.303 3.429", "Ni -1.994 -1.151 3.429", "Al 1.988 -1.148 -3.858", "Al 0 2.295 -3.858", "Al -1.988 -1.148 -3.858"]}, "Al on the Ni site": {"place in the crystal, Å": [0.0, 2.313, 0.711], "nearest atoms, from there": ["Al 0 0 -0.053", "Al 0 0 2.525", "Al 0 0 -2.561", "Al 2.116 1.222 -0.856", "Al 0 -2.443 -0.856", "Al -2.116 1.222 -0.856", "Ni 1.943 -1.122 -1.373", "Ni 0 2.244 -1.373", "Ni -1.943 -1.122 -1.373", "Al 2.139 -1.235 1.045", "Al 0 2.469 1.045", "Al -2.139 -1.235 1.045", "Ni 4.012 0 -0.001", "Ni 2.006 3.475 -0.001", "Ni -2.006 3.475 -0.001", "Ni 2.006 -3.474 -0.001", "Ni -2.006 -3.474 -0.001", "Ni -4.012 0 -0.001", "Ni 2.003 -1.157 3.442", "Ni 0 2.313 3.442", "Ni -2.003 -1.157 3.442", "Al 2.025 -1.169 -3.867", "Al 0 2.338 -3.867", "Al -2.025 -1.169 -3.867", "Al 4.009 -2.315 -0.741", "Al 0 4.629 -0.741", "Al -4.009 -2.315 -0.741"]}, "Ni on the Al site 1a": {"place in the crystal, Å": [0.0, 0.0, 0.0], "nearest atoms, from there": ["Ni 0 0 0", "Ni 0 2.319 0.715", "Ni 2.009 1.16 -0.715", "Ni 2.009 -1.16 0.715", "Ni -2.009 -1.16 0.715", "Ni 0 -2.319 -0.715", "Ni -2.009 1.16 -0.715", "Al 1.925 1.112 1.685", "Al 0 2.223 -1.685", "Al 1.925 -1.112 -1.685", "Al 0 -2.223 1.685", "Al -1.925 -1.112 -1.685", "Al -1.925 1.112 1.685", "Al 0 2.331 3.161", "Al 2.019 1.166 -3.161", "Al 2.019 -1.166 3.161", "Al -2.019 -1.166 3.161", "Al 0 -2.331 -3.161", "Al -2.019 1.166 -3.161", "Al 4.003 0 0", "Al 2.002 3.467 0", "Al -2.002 3.467 0", "Al 2.002 -3.467 0", "Al -2.002 -3.467 0", "Al -4.003 0 0"]}, "Ni on the Al site 2d": {"place in the crystal, Å": [0.0, 2.313, 3.155], "nearest atoms, from there": ["Ni 0 0 -0.012", "Ni 0 0 2.428", "Ni 0 0 -2.515", "Ni 2.021 -1.167 1.016", "Ni 0 2.333 1.016", "Ni -2.021 -1.167 1.016", "Al 1.874 -1.082 -1.394", "Al 0 2.164 -1.394", "Al -1.874 -1.082 -1.394", "Al 1.967 1.136 1.592", "Al 0 -2.271 1.592", "Al -1.967 1.136 1.592", "Al 2.006 1.158 -3.179", "Al 0 -2.317 -3.179", "Al -2.006 1.158 -3.179", "Al 4.01 -0.019 -0.007", "Al 1.989 3.482 -0.007", "Al -1.989 3.482 -0.007", "Al 2.021 -3.463 -0.007", "Al -2.021 -3.463 -0.007", "Al -4.01 -0.019 -0.007", "Al 1.99 -1.149 3.424", "Al 0 2.297 3.424", "Al -1.99 -1.149 3.424", "Ni 2.009 -1.16 -3.862", "Ni 0 2.319 -3.862", "Ni -2.009 -1.16 -3.862"]}}, "run_times": ["r²SCAN relaxation of the perfect crystal (5 atoms): 13 s on 8 vCPUs (AMD EPYC).", "r²SCAN relaxations from several starts, without symmetry, in the DFT code, 8 runs (89 to 91 atoms): 326 to 654 s each on 16 vCPUs (AMD EPYC).", "r²SCAN search for lower electronic states in the DFT code, 8 runs (89 to 91 atoms): 207 to 581 s each on 16 vCPUs (AMD EPYC, Intel Xeon).", "PBEsol stresses of the perfect crystal, for its volume, in the DFT code (5 atoms): 15 s on 8 vCPUs (AMD EPYC).", "PBEsol search for lower electronic states in the DFT code, 8 runs (89 to 91 atoms): 94 to 134 s each on 16 vCPUs (AMD EPYC).", "RPBE stresses of the perfect crystal, for its volume, in the DFT code (5 atoms): 14 s on 8 vCPUs (AMD EPYC).", "RPBE search for lower electronic states in the DFT code, 8 runs (89 to 91 atoms): 108 to 252 s each on 16 vCPUs (AMD EPYC).", "r²SCAN relaxation, 8 runs (179 to 181 atoms): 45 to 123 s each on 16 vCPUs (AMD EPYC).", "r²SCAN residual resistivity in the DFT code, 22 runs (89 to 181 atoms): 44 to 170 s each on 16 vCPUs (AMD EPYC).", "PBEsol residual resistivity in the DFT code, 8 runs (179 to 181 atoms): 82 to 288 s each on 16 vCPUs (AMD EPYC, Intel Xeon).", "RPBE residual resistivity in the DFT code, 8 runs (179 to 181 atoms): 90 to 160 s each on 16 vCPUs (AMD EPYC).", "LAK stresses of the perfect crystal, for its volume, in the DFT code (5 atoms): 19 s on 8 vCPUs (AMD EPYC).", "LAK residual resistivity in the DFT code, 8 runs (179 to 181 atoms): 103 to 246 s each on 16 vCPUs (AMD EPYC).", "r²SCAN single point on the perfect supercell in the DFT code, 2 runs (90 to 180 atoms): 17 to 19 s each on 16 vCPUs (AMD EPYC).", "PBEsol single point on the perfect supercell in the DFT code (180 atoms): 18 s on 16 vCPUs (AMD EPYC).", "RPBE single point on the perfect supercell in the DFT code (180 atoms): 15 s on 16 vCPUs (AMD EPYC).", "r²SCAN stresses of the perfect crystal, for its volume, in the DFT code (5 atoms): 42 s on 8 vCPUs (Intel Xeon)."]}